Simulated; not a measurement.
{"material": "amorphous Ta₅₀La₃₀Nb₁₁Ti₉ oxide", "nominal_atomic_percent": {"La": 9.51, "Nb": 3.49, "O": 68.3, "Ta": 15.85, "Ti": 2.85}, "how_its_cells_were_made": "The learned potential PET-MAD-S 1.6 cooled 6 melts of about 99 atoms (starting temperature 4000 to 4400 K) at 88 to 96 K/ps, with its pressure corrected to DFT's, to 45% of their starting temperature, and then to 300 K in a few ps. VASP, in r²SCAN+rVV10 without spin, then relaxed each glass's atoms and volume at 0 K. Springs kept the hot anions from pairing. So fast a quench leaves more disorder than a real glass has, and the composition may really crystallise or unmix.", "cell": "Number 1 of 6. One cell's values scatter about the glass's.", "atoms_in_the_cell": {"La": 9, "Nb": 3, "O": 67, "Ta": 16, "Ti": 3}, "structure": {"method": "A learned potential's quench, last relaxed in r²SCAN+rVV10 by our DFT code.", "cubic_cell_side_angstrom": 11.351, "positions_angstrom": {"La": [[4.81, 8.33, 10.7], [5.17, 4.8, 9.04], [7.89, 10.57, 0.43], [7.2, 1.32, 6.45], [10.76, 10.72, 9.04], [11.03, 8.72, 5.89], [7.08, 2.52, 2.69], [2.09, 6.48, 2.91], [9.08, 6.14, 4.02]], "Nb": [[1.78, 10.02, 0.71], [4.06, 2.83, 0.34], [11.21, 5.22, 7.5]], "O": [[4.19, 10.06, 3.78], [7.13, 6.12, 2.32], [1.84, 2.65, 9.44], [9.01, 10.01, 5.38], [4.91, 7.4, 4.35], [9.03, 7.35, 5.92], [4.0, 1.62, 2.94], [0.03, 4.99, 3.8], [9.56, 8.76, 8.08], [2.36, 8.34, 11.07], [8.76, 1.24, 1.55], [5.26, 3.54, 1.47], [6.26, 11.34, 2.29], [1.49, 5.68, 0.37], [6.41, 8.61, 1.15], [3.8, 9.82, 0.96], [4.16, 7.11, 1.79], [1.99, 8.39, 4.34], [1.35, 10.89, 10.54], [2.27, 11.04, 2.38], [7.05, 3.31, 7.61], [6.83, 8.75, 3.81], [5.67, 2.95, 4.79], [0.77, 8.64, 1.63], [4.15, 0.86, 0.37], [10.75, 2.12, 5.36], [3.82, 10.11, 9.14], [3.4, 0.89, 7.98], [9.63, 9.31, 10.83], [9.64, 4.75, 6.39], [7.66, 7.78, 9.41], [9.67, 6.1, 8.57], [1.19, 9.53, 7.77], [9.38, 0.84, 7.48], [6.49, 8.54, 6.69], [2.78, 2.31, 5.6], [8.01, 3.89, 1.05], [11.07, 3.01, 11.28], [9.7, 0.68, 10.58], [10.52, 7.87, 3.58], [0.73, 1.04, 7.7], [9.12, 6.57, 0.13], [5.96, 10.6, 10.56], [5.06, 2.34, 9.97], [2.22, 2.87, 0.92], [6.25, 10.74, 5.24], [0.2, 10.3, 4.02], [11.2, 2.28, 2.46], [3.46, 4.3, 10.61], [7.21, 5.93, 7.45], [0.88, 5.16, 9.28], [9.97, 3.36, 8.45], [0.84, 3.63, 7.01], [8.93, 9.93, 2.5], [3.24, 4.58, 3.69], [5.86, 6.04, 11.07], [2.3, 10.99, 5.69], [8.9, 3.76, 3.73], [3.65, 3.83, 7.64], [7.71, 4.66, 9.86], [0.15, 7.7, 9.71], [8.07, 1.0, 4.25], [6.09, 0.37, 8.18], [3.43, 6.72, 9.3], [0.57, 6.59, 6.61], [11.23, 11.02, 1.33], [3.92, 9.18, 6.58]], "Ta": [[10.67, 3.26, 3.9], [4.9, 0.4, 9.53], [3.89, 2.96, 4.27], [2.39, 2.54, 7.55], [7.89, 10.49, 4.07], [4.37, 11.23, 2.13], [1.34, 3.8, 10.83], [5.27, 9.04, 5.23], [2.77, 10.39, 7.47], [9.57, 7.68, 9.96], [1.77, 6.79, 10.17], [7.94, 7.69, 7.43], [5.83, 7.49, 2.53], [7.56, 5.46, 0.29], [10.44, 1.35, 0.83], [8.42, 4.43, 8.11]], "Ti": [[10.76, 9.45, 2.66], [10.67, 2.03, 7.19], [2.15, 10.14, 4.1]]}}, "density": {"method": "The volume that VASP's r²SCAN+rVV10 gave after the learned potential's quench.", "known_error": "It was 4% from the measured density (root mean square) in 45 oxide glasses and dense films.", "g_per_cm3": 6.4}, "thermal_conductivity": {"method": "Calculated by the harmonic theory of Allen and Feldman, in r²SCAN+rVV10 without spin, by our plane-wave PAW DFT code. That relaxed the cell's atoms again at its volume, to 0.003 eV/Å, and found its force constants by perturbation theory, at 500 eV and Γ. They were interpolated to 4×4×4 wavevectors, with the long-ranged forces of the Born charges. A mode's diffusivity sums its couplings to the others by the heat flux, and we gave that sum's delta function a Gaussian's standard deviation of 1 meV, which is four spacings of the lower half of the modes. The modes have Bose–Einstein statistics, and the structure is frozen at every temperature. Anharmonicity, the long free paths of sound waves, any electrons' heat and a film's interfaces are left out.", "known_error": "It usually reads low, and it failed its check on films. For about 55 bulk oxide glasses at room temperature, it gave a median 0.8 of the measured value, and 0.65 to 1.1 for eight in ten. About a quarter of those were measured as diffusivities, which we multiplied by our own heat capacities. For 19 oxide and nitride films the median was 0.8 too, but that range was 0.5 to 1.6, and it predicted the changes between one laboratory's films no better than assuming none. In–Zn and In–Ga–Zn oxides read 0.45 to 0.75, and no oxide of Hf or Zr could be checked. Other temperatures are nearly unchecked, and the cold values can be much lower still, as Si₃N₄'s was at 100 K.", "cautions": ["Some of these results are doubtful; see the notes after them."], "at_300_k_w_per_m_k": 0.588, "along_x_y_and_z_at_300_k_w_per_m_k": [0.589, 0.562, 0.614], "by_temperature_w_per_m_k": {"100 K": 0.329, "150 K": 0.429, "200 K": 0.499, "250 K": 0.55, "300 K": 0.588, "400 K": 0.638, "500 K": 0.667, "600 K": 0.685}, "notes_on_the_results": {"cautions": ["In this cell, some interpolated modes away from Γ are imaginary, and are left out."]}}, "dielectric_response": {"method": "Perturbation theory in r²SCAN+rVV10 by our DFT code, on a shifted 2×2×2 mesh, with the ions' part from the harmonic modes at Γ. One soft mode can dominate that part in a cell.", "known_error": "These weren't themselves checked against measurements. In 356 oxide cells both constants were a median 2% above those of a method in VASP, whose static constant erred by about 25% against measured oxides. That one was 1.6 to 1.8 times too high for five of nine films with much La or Zr, and only 0.4 to 0.6 of the four highest measured constants, those of Nb₂O₅, SrTa₂O₆, LaLuO₃ and a bismuth borate.", "electronic_dielectric_constant": 4.04, "static_dielectric_constant": 17.8, "mean_born_charges_e": {"La": 4.49, "Nb": 5.11, "O": -2.38, "Ta": 5.65, "Ti": 4.41}}, "run_times": ["r²SCAN+rVV10 relaxation, perturbation theory with a field and Allen–Feldman sums in our DFT code (98 atoms): 621 s on 16 vCPUs (AMD EPYC)."]}